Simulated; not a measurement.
{"defect": "Ti in place of Hf", "place": "8.7 Å from the electrode's outer plane at interface 2, in the amorphous HfO₂", "stack": "amorphous HfO₂ between TiN(001) electrodes", "series": ["Ti in place of the oxide's cation, in a stack of amorphous HfO₂ between TiN(001) electrodes, by its depth", "Impurities in place of the oxide's cation in the middle of the oxide, in a stack of amorphous HfO₂ between TiN(001) electrodes, by the element", "Ti in place of the oxide's cation in the middle of the oxide, for amorphous HfO₂ between electrodes, by the electrode"], "model": "The clean cell has 289 atoms and an area of 116 Å², with sides of 10.8 and 10.8 Å. It repeats the electrode and the oxide with no vacuum, so it's a shorted capacitor with two interfaces, whose outer planes of metal are 18.8 Å apart. The electrode is 5 atomic planes of rock-salt TiN(001). It has r²SCAN's lattice. The oxide has its exact formula, with no further oxygen for the electrode. So thin a glass lies partly in layers along the electrodes. The learned potential PET-MAD melted the oxide and cooled it over 19 ps to its bulk's density, with springs that kept the electrode whole and the layers from mixing. r²SCAN took the lowest of 3 such stacks, tried 14 local disturbances on it (none of the last round lowered it by over 0.06 eV), and relaxed its atoms and period. It is one model, and a real interface has many structures. A barrier comes from a straight line through the oxide's inner potentials, extended towards the metal, though in a glass they can bend. ", "method": "Plane-wave PAW DFT, with waves that fade out about a cutoff of 510 eV and end at 561, a shifted 2×2×1 k-mesh and 0.2 eV of Gaussian smearing, extrapolated to none. The meta-GGA r²SCAN and the screened hybrid HSE06 each relaxed all the atoms, and the meta-GGA LAK is a single point on r²SCAN's structures. Each functional's last run had a search for lower electronic states, and a free spin unless a note says otherwise. A hybrid gives the oxide the widest gap of these, and is the least suited to the metal. The learned potential PET-MAD relaxed 13 starts at this site. r²SCAN relaxed 2 of the resulting forms, and then the lowest with its ions moved as for a higher and a lower charge. HSE06 began from r²SCAN's lowest, from any near rival of another charge, and with those moves if a level lay near the Fermi level. Before r²SCAN's lowest form was chosen, another learned potential relaxed 64 distortions of the best so far, which gave no new form to try. The lattice is the clean stack's. Every formation energy includes r²SCAN's step to a 4×4×1 mesh, which is −0.02 eV. The oxide's band edges are its bulk's in the same functional, lined up by the potential at its inner atoms. A glass's lie in the tails of its bands. The cell is neutral, so any charge on the defect comes from the electrodes, whose Fermi level sets it. Every value is for this cell's 8.6 × 10¹³ defects per cm², with no correction to a lone defect. Inside the oxide that density favours smaller charges, lowers a positive defect's levels and raises a negative one's. No value has vibrations or temperature.", "known_errors": "Against 10 measured barriers for electrons, in stacks with stoichiometric interfaces, HSE06 was 1.34 eV off on average (42% of their size), mostly too low. That failed our check, as it did no better between like cases than predicting no change. Against 8 measured barriers for electrons, in stacks with oxidised interfaces, HSE06 was 0.80 eV off on average (25% of their size), mostly too low. That failed our check, as it did no better between like cases than predicting no change. A defect's shift of the barrier had the measured sign in 9 of 9 cases in HSE06, as a median over sites, though 7 of those medians were under 0.1 eV. No formation energy or size of a shift was checked. Where this model's barriers differ from a real gate's, a defect inside the oxide can take another charge there, and its energy differs by about its charge times that. In r²SCAN, doubling the cell's area (at one k-point) lowered the formation energies of charged defects inside the oxide by 0.07 to 0.21 eV in HfO₂ (four cases, averaging 3.5% of their mean size) and by 0.4 to 0.5 eV in SiO₂ (three, 23%). It moved two in amorphous Al₂O₃ by −0.1 and +0.7 eV, the second of which had rebuilt the small cell's glass, and two at an interface by up to 0.06 eV. A harder search, from other random starts, agreed within 0.02 eV in 22 of 23 sampled cases, and lowered one O vacancy in a glass by 1.4 eV (23%). Both used only PET-MAD. Further starts from another learned potential lowered 5 of 50 cases by over 0.1 eV, by a median of 0.4 eV (19%) and up to 4.8, and the method says whether this case had those. No search annealed, so a lower form can still be missed, above all in a glass.", "conventions": "A formation energy exchanges atoms with hcp Ti and hcp Hf. A solid element has its r²SCAN structure and no spin, and a hybrid's energy for a metal is a doubtful zero. Edges and peaks count from the Fermi level, and the near atoms' places from the defect, with z rising through the oxide from interface 1 to 2. The barrier runs from the Fermi level to the oxide's conduction edge, and HSE06's is for its own relaxed stack. The bands' shift fades towards a far electrode because the two are shorted. A peak is one in the density of Kohn–Sham states on the oxide's atoms near the defect, between −5 and +2.8 eV, and isn't a charge transition level. An orbital of both spins that lay wholly on those atoms would count as two states. The defect's charge state counts from the clean site, and is inferred from the count of electrons, the spin and the electrode's gain of Bader electrons, where those agree. Other charge states are given if they were found within 0.7 eV in r²SCAN, or 0.35 in HSE06. The electrode's gain is a tenth to four fifths of the charge, since the oxide's polarisation offsets part of it, and its outer layer can take part.", "the_site_in_the_clean_stack_in_r²SCAN": [{"atom": "Hf134", "bonds_angstrom": ["O 2.01", "O 2.05", "O 2.06", "O 2.08", "O 2.11", "O 2.78"], "bader_charge": 2.72}], "formation_energy_eV": {"HSE06": 0.52, "LAK": 0.71, "r²SCAN": 0.95}, "inferred_charge_state": {"HSE06": "−1", "LAK": "−1", "r²SCAN": "−1"}, "agreement_of_the_functionals": {"formation_energy": "the same sign in all, with a spread of 0.43 eV, or 59% of its mean size"}, "relaxed_structure": {"HSE06": {"bonds_angstrom": {"Ti290": {"O203": 1.94, "O169": 2.03, "O183": 2.03, "O242": 2.08, "O149": 2.15}}, "largest_move_of_a_host_atom_angstrom": {"within 5 Å": 0.13, "beyond": 0.05}, "near_atoms_angstrom": {"Ti290": [0.0, 0.0, 0.0], "O203": [0.41, -0.62, 1.8], "O169": [-1.37, 1.41, -0.52], "O183": [-1.54, -1.28, -0.31], "O242": [1.31, -1.36], "O149": [1.18, 1.61, -0.79], "O191": [-0.07, 2.47, 1.66], "O159": [-0.52, -0.59, -2.87], "O264": [3.06, -0.64, 1.42], "Hf138": [-0.36, 2.87, -1.86], "O271": [-2.91, 0.81, 1.67], "Hf165": [2.48, -2.42, 0.41], "Hf185": [-2.0, 2.68, 1.05], "Hf209": [-3.22, -1.15, 0.85], "Hf251": [-1.81, -2.2, -2.13], "Hf195": [1.26, -1.72, -2.9], "Hf260": [1.87, 3.18, 0.53]}}, "r²SCAN": {"bonds_angstrom": {"Ti290": {"O203": 1.94, "O169": 2.02, "O183": 2.03, "O242": 2.08, "O149": 2.15}}, "largest_move_of_a_host_atom_angstrom": {"within 5 Å": 0.13, "beyond": 0.05}}}, "electrons": {"HSE06": {"oxide_edges_nearest_the_defect_in_the_clean_stack_eV": {"valence": -4.34}, "those_edges_as_the_layer_of_defects_shifts_them_eV": {"valence": -4.04, "conduction": 1.52}, "peaks_that_it_adds_in_that_gap": [{"eV": -1.78, "state": "filled", "states_on_the_near_atoms": 1.0, "mostly_on": ["Ti290"]}], "bader_electrons_gained_by_the_electrode": -0.44, "bader_charges": {"Ti290": 2.1, "O203": -1.37, "O169": -1.37, "O183": -1.36, "O242": -1.38, "O149": -1.4}, "their_changes_from_the_clean_stack": {"O203": 0.01, "O169": 0.02, "O183": 0.02, "O242": 0.02, "O149": 0.02}, "spin_on_the_near_atoms_muB": 0.98, "shift_of_the_oxide's_bands_eV_by_distance_from_that_interface": {"4 Å": 0.19, "7 Å": 0.28, "10 Å": 0.3, "13 Å": 0.23, "15 Å": 0.16}}, "LAK": {"oxide_edges_nearest_the_defect_in_the_clean_stack_eV": {"valence": -3.72}, "those_edges_as_the_layer_of_defects_shifts_them_eV": {"valence": -3.44, "conduction": 1.15}, "peaks_that_it_adds_in_that_gap": [{"eV": -0.61, "state": "filled", "states_on_the_near_atoms": 1.0, "mostly_on": ["Ti290"]}, {"eV": 0.82, "state": "empty", "states_on_the_near_atoms": 1.7, "mostly_on": ["Ti290"]}], "bader_electrons_gained_by_the_electrode": -0.45, "bader_charges": {"Ti290": 2.07, "O203": -1.36, "O169": -1.36, "O183": -1.36, "O242": -1.37, "O149": -1.39}, "their_changes_from_the_clean_stack": {"O203": 0.02, "O169": 0.03, "O183": 0.02, "O242": 0.02, "O149": 0.02}, "spin_on_the_near_atoms_muB": 0.97, "shift_of_the_oxide's_bands_eV_by_distance_from_that_interface": {"4 Å": 0.17, "7 Å": 0.26, "10 Å": 0.28, "13 Å": 0.21, "15 Å": 0.15}}, "r²SCAN": {"oxide_edges_nearest_the_defect_in_the_clean_stack_eV": {"valence": -3.56}, "those_edges_as_the_layer_of_defects_shifts_them_eV": {"valence": -3.29, "conduction": 1.15}, "peaks_that_it_adds_in_that_gap": [{"eV": -0.45, "state": "filled", "states_on_the_near_atoms": 1.0, "mostly_on": ["Ti290"]}, {"eV": 0.94, "state": "empty", "states_on_the_near_atoms": 2.5, "mostly_on": ["Ti290"]}], "bader_electrons_gained_by_the_electrode": -0.43, "bader_charges": {"Ti290": 2.05, "O203": -1.34, "O169": -1.33, "O183": -1.33, "O242": -1.35, "O149": -1.37}, "their_changes_from_the_clean_stack": {"O203": 0.02, "O169": 0.03, "O183": 0.02, "O242": 0.02, "O149": 0.02}, "spin_on_the_near_atoms_muB": 0.97, "shift_of_the_oxide's_bands_eV_by_distance_from_that_interface": {"4 Å": 0.16, "7 Å": 0.25, "10 Å": 0.26, "13 Å": 0.2, "15 Å": 0.14}}}, "run_times": ["search of the defect's forms with the learned potential PET-MAD (289 atoms): 214 s on 16 vCPUs (AMD EPYC).", "relaxation with r²SCAN (289 atoms): 139 s on 16 vCPUs (AMD EPYC).", "single point with r²SCAN, 3 runs (289 atoms): 343 to 2,123 s each on 32 vCPUs (AMD EPYC, Intel Xeon).", "relaxation with r²SCAN, 4 runs (289 atoms): 1,008 to 1,816 s each on 32 vCPUs (AMD EPYC, AMD EPYC 9755).", "relaxations with a learned potential, and not DFT (289 atoms): 10 s on one shared H100.", "single point with r²SCAN (289 atoms): 1,124 s on 60 vCPUs (AMD EPYC).", "single point with HSE06 (289 atoms): 304 s on one H200.", "relaxation with HSE06 (289 atoms): 69 s on one H200.", "single point with HSE06, 2 runs (289 atoms): 296 to 319 s each on one H100.", "relaxation with HSE06, 3 runs (289 atoms): 3,669 to 5,538 s each on 60 vCPUs (AMD EPYC, Intel Xeon).", "run in the DFT code that needed a larger machine (289 atoms): 5,058 s on 60 vCPUs (Intel Xeon).", "relaxation with HSE06 (289 atoms): 86 s on one H100.", "single point with LAK, 2 runs (289 atoms): 721 to 1,682 s each on 32 vCPUs (AMD EPYC)."]}